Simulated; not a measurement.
{"formula": "Y12Fe2In3", "space_group": "I4/mmm", "property": "magnetic moments under pressure", "method": {"name": "r²SCAN, from cells of slightly less and more volume with the shape and atoms relaxed, at 0 K", "program": "dft", "known_error": "In our tests of r²SCAN on three strongly magnetic metals, the net moment's fall with pressure was within 12% of the measured one in two of them, but three times too small in YFe₂, and in 29 crystals whose d ln m/d ln V was 1 or more, another meta-GGA found no magnetic order in half, and typically differed by a factor of two in the rest."}, "notes": ["The remaining notes are on the crystal's structure and ground state.", "r²SCAN puts the magnetic metals Cr, Fe and Co too low in energy beside many of their compounds, so one that has been made can seem unstable, most of all where that element is among its competing phases.", "r²SCAN can give a metal moments that are too large, or that the real one lacks, and can choose the wrong order."], "caution": "The crystal's structure or ground state is in some doubt; see the notes after the results.", "structure": {"cell": {"a": 9.794, "c": 10.012}, "sites": [["Y", "8h", 0.3076, 0.3076, 0], ["Y", "16n", 0, 0.2483, 0.2026], ["Fe", "4e", 0, 0, 0.383], ["In", "2a", 0, 0, 0], ["In", "4c", 0, 0.5, 0]], "relaxed_in": "r²SCAN", "starting_structure": "a guess, made by putting other elements into another crystal's structure, and relaxing or resizing it with learned potentials"}, "values": {"log_moment_slope_with_log_volume": 1.2, "hydrostatic_bulk_modulus_GPa": 49.8}, "ground_state": {"method": "r²SCAN", "program": "dft", "energy_above_hull_meV_per_atom": 24, "magnetic_order": "antiferromagnetic"}, "notes_on_the_results": {"notes": ["With 2% less and more volume (steps of 0.02 in ln V), and the shape and atoms relaxed, in the same magnetic order, the pressure changes by +1.03 and −0.96 GPa, which is a bulk modulus of 49.8 GPa. Each 1% of volume changes a by 0.36% and c by 0.28%.", "The integral of the spin density's size, which is 0.59 μB per atom, changes by −2.49% when squeezed and by +2.33% when stretched, so d ln m/d ln V is 1.20.", "The remaining notes are on the crystal's structure and ground state.", "In its magnetic order, a distortion strains the crystal by up to 0.2%, which is averaged out in the structure that is given."]}, "run_times": {"this_property": ["r²SCAN relaxation in a fixed cell, 6 runs (34 atoms, 96 k-points, spin-polarised): from 45 s (1 step) to 3.6 min (3 steps) on 16 vCPUs, summing to 14 min."]}}